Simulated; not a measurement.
{"formula": "LaAg2Zn5", "space_group": "Immm", "property": "plasma frequency and Fermi velocity", "method": {"name": "r²SCAN", "program": "The DFT code and BoltzTraP2 26.3.1", "known_error": "In our tests on 28 metals, its plasma frequencies missed the measured ones by 13% in the median and were mostly too high, most of all in the magnets Fe and FeSn, at 1.7 and 2.6 times the measured."}, "notes": ["BoltzTraP2 interpolated the bands from 244 irreducible k-points. The sums over the Fermi surface are at 300 K, without spin–orbit coupling. The plasma frequency is Drude's, unscreened. All electrons are taken to have one mean free path λ, which isn't calculated. Correlations that make electrons heavier are left out."], "structure": {"cell": {"a": 4.137, "b": 7.104, "c": 10.225}, "sites": [["La", "2a", 0, 0, 0], ["Ag", "4j", 0.5, 0, 0.2512], ["Zn", "2d", 0.5, 0, 0.5], ["Zn", "8l", 0, 0.1828, 0.3706]], "relaxed_in": "r²SCAN", "starting_structure": "a calculated one from the Alexandria database"}, "values": {"plasma_frequency_eV": 5.47, "rms_fermi_velocity_1e5_m_per_s": 6.89, "resistivity_times_mean_free_path_1e-16_ohm_m2": 11.9, "lowest_plasma_frequency_eV": 4.27, "highest_plasma_frequency_eV": 6.24, "resistivity_times_mean_free_path_along_best_axis_1e-16_ohm_m2": 8.84, "resistivity_times_mean_free_path_along_worst_axis_1e-16_ohm_m2": 18.7}, "ground_state": {"method": "r²SCAN", "program": "dft", "energy_above_hull_meV_per_atom": 88, "magnetic_order": "none"}, "notes_on_the_results": {"notes": ["The plasma frequency is 6.24 eV along a, 5.72 along c and 4.27 along b, with a root mean square of 5.47. On their own k-mesh, these sums have 0.45 states per eV and atom at the Fermi level.", "The resistivity times λ is 8.84 × 10⁻¹⁶ Ω m² along a, 11.8 along c and 18.7 along b, with a harmonic mean of 11.9."]}, "run_times": {"this_property": ["r²SCAN single point with band energies (8 atoms, 288 k-points, bands at 98 k-points): 27 s on 4 vCPUs (Intel Xeon).", "r²SCAN single point with band energies, 2 runs (8 atoms, 288 k-points): 13 s (bands at 244 k-points) and 17 s (bands at 320 k-points) on 16 vCPUs (Intel Xeon).", "BoltzTraP2, band interpolation and Boltzmann transport, 2 runs (8 atoms, 6 bands): 6 s (98 irreducible k-points) and 8 s (244 irreducible k-points) on 4 vCPUs (AMD EPYC).", "Together these used 11 vCPU-minutes."]}}